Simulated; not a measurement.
{"step": "CuI* → Cu* + I*", "covered_by": "Al*, 23 in the cell, or 15.7 a nm²", "face": "θ-CuAl₂(001)", "about": "Part of a network of reactions for the thermal atomic layer deposition of CuAl2 on itself. The slab was cut from the crystal at rev-vdW-DF2's lattice (a = 6.044, c = 4.870 Å), and is 7.1 Å thick, with its lowest 55% of atoms held and Al outermost. In rev-vdW-DF2 it had the lowest surface energy of 29 endings of 9 low-index faces that aren't polar, each in its smallest cell, at chemical potentials midway between those of the film's equilibria with its two neighbouring solids. In rev-vdW-DF2's tests of this slab with Cl, CO and an adatom, a finer k-mesh than the energies' moved an energy of adsorption by up to 0.07 eV (5.8%), a wider cell (where the site was the same) by 0.02 eV (1.8%), and more held layers by 0.10 eV (8.0%), where the percentages are of those energies' mean size. The film is taken to be this form of the crystal, though it may grow in another, or be amorphous.", "method": "Plane-wave PAW DFT in our DFT code. rev-vdW-DF2 made the structures and vibrations, from starts that learned potentials proposed, and r²SCAN+rVV10, optB88-vdW and RPBE are single points on those structures. optB88-vdW is close kin to rev-vdW-DF2, so their agreement shows little. RPBE has no dispersion, so it binds large fragments too weakly, to the slab and to each other. A star marks what is adsorbed. Energies are electronic, with no zero-point energy unless they say so. PET-MAD ran with D3 dispersion. The slab is Al64Cu24, with its lowest 48 atoms held, in a cell of 1.46 nm² by 27.5 Å, with a dipole correction. Its k-mesh is 3×3 for structures and 3×3 for energies, which are extrapolated from a Gaussian smearing of 0.2 eV. Each energy had a search for lower electronic states. rev-vdW-DF2's also tested for a magnet, and the other methods have spin only where it found one. In a bond or a structure the slab's atoms are marked (s) and the layer's (l), and z is from the slab's highest atom under the layer alone. Atoms count as bonded within 1.22 times the sum of their covalent radii plus 0.1 Å, and hollows of different stacking aren't told apart. Wavenumbers are with the slab held still, so by the reduced mass the stretch of a bond to one of its atoms is too low, by up to about half where that atom is much the lighter. The layer is held still too, so the stretch of a heavy atom's bond to one of its light atoms can be several times too low. The layer serves as the surface. Its atoms stay near their places in the lowest arrangement found in which all touch the slab, and none of the slab's moves by over about 1.8 Å. Each energy is taken against that layer alone. Whatever the equation names is added to the whole layer. Whether such a layer would form, or last at a process's temperature, isn't tested here. Each reactant and product is at its lowest found, in a cell of its own with the whole layer.", "the_layer_alone_in_rev-vdW-DF2": {"copies_by_their_bonds": {"Al to 4 Al and 1 Cu": 7, "Al to 1 Al": 6, "Al to 2 Al": 5, "Al to 3 Al": 3, "no bond to the slab": 2}, "contacts_of_bonding_length_between_copies": {"Al–Al": 59}}, "search": "The learned potential PET-MAD began 18 scans and 40 guesses with the bonds half made, and refined the lowest. DFT tried 3 of its lowest paths, and a lower one may exist. Moves between sites are taken to be faster than the step.", "known_errors": ["Against 15 barriers of small molecules on Ru, Rh, Ir and NiAl, derived from measurements (three are those of functionals that match molecular beams, one of them RPBE), the mean absolute error was 0.41 eV (46% of the mean size) in rev-vdW-DF2, 0.50 (55%) in r²SCAN+rVV10, 0.35 (39%) in optB88-vdW and 0.16 (18%) in RPBE. On average rev-vdW-DF2 put the 7 from the gas 0.56 eV (77%) too low, the 5 splittings on the surface 0.29 eV (31%) too low and the 3 recombinations 0.28 eV (22%) too high. In rev-vdW-DF2, 29 differences between them of over 0.2 eV (0.87 on average) were 58% off, and 86% had the right sign. So rev-vdW-DF2 missed our pass mark (0.2 eV and 25%, with differences under 50% off and 85% right in sign). RPBE met it. Trends between faces are barely tested. No measured case had a halogen, a precursor or a large ligand, or was on Mo or a silicide.", "In all 26 whole reactions that were checked against tabulated enthalpies (of metal halides, carbonyls and RuO₄), all four methods put the way from the gaseous precursor to the film too far uphill, by a mean 1.6 to 1.9 eV a molecule (47% to 57% of the mean size). Their spread doesn't show this error, and how it's shared among the steps is unknown.", "That check is of clean faces. Among spectators only two values were checked, water's binding among O on Ru and CO's barrier to burning among O on Rh (with 0.44 of a layer, against the measured 0.5), and the mean absolute error was 0.18 eV (20% of the mean size) in rev-vdW-DF2, 0.33 (37%) in r²SCAN+rVV10, 0.18 (21%) in optB88-vdW and 0.27 (30%) in RPBE. These are too few for a pass.", "A lower arrangement may exist. A fragment that is no step's reactant has seldom had such a start.", "Of 161 random states and tops on covered faces, a search twice as long from another seed found one lower by over 0.1 eV for 29 (18%), by 1.12 eV at most, and only a higher one for 25. It found one for 1 of the 2 that had none.", "In 14 random cases with no spin in the narrower cells, VASP's r²SCAN+rVV10 gave the saddles' heights over their two ends within 0.008 eV of this program's on average (1.0% of their mean size), and 0.04 eV at worst."], "outcome": "The top is a saddle that was converged on DFT's forces, with a negative curvature along its mode. DFT relaxations from its two sides gave the structures before and after it. Those could stop at 0.05 eV/Å, so either may be a shelf and no true minimum.", "top_above_the_reactants_eV": {"covered": {"rev-vdW-DF2": 0.03, "r²SCAN+rVV10": 0.04, "optB88-vdW": 0.01, "RPBE": 0.0, "range": "0.04 eV, of values near zero (0.03 eV without RPBE)"}, "clean": {"rev-vdW-DF2": 0.31, "r²SCAN+rVV10": 0.12, "optB88-vdW": 0.28, "RPBE": 0.42}}, "top_above_the_free_molecule_eV": {"covered": {"rev-vdW-DF2": -3.41, "r²SCAN+rVV10": -3.91, "optB88-vdW": -3.39, "RPBE": -2.69, "range": "1.22 eV, 36% of their mean size (0.52 eV without RPBE)", "signs": "agree"}, "clean": {"rev-vdW-DF2": -2.88, "r²SCAN+rVV10": -3.39, "optB88-vdW": -2.9, "RPBE": -2.13}}, "top_above_the_products_eV": {"covered": {"rev-vdW-DF2": 0.18, "r²SCAN+rVV10": 0.14, "optB88-vdW": 0.18, "RPBE": 0.17, "range": "0.04 eV, 24% of their mean size (0.04 eV without RPBE)"}, "clean": {"rev-vdW-DF2": 0.1, "r²SCAN+rVV10": 0.11, "optB88-vdW": 0.08, "RPBE": 0.08}}, "reaction_energy_eV": {"covered": {"rev-vdW-DF2": -0.15, "r²SCAN+rVV10": -0.09, "optB88-vdW": -0.17, "RPBE": -0.17, "range": "0.08 eV, 55% of their mean size (0.08 eV without RPBE)", "signs": "agree"}, "clean": {"rev-vdW-DF2": 0.22, "r²SCAN+rVV10": 0.01, "optB88-vdW": 0.21, "RPBE": 0.34}}, "rise_of_the_top_from_the_clean_face_eV": {"rev-vdW-DF2": -0.53, "r²SCAN+rVV10": -0.53, "optB88-vdW": -0.49, "RPBE": -0.56, "range": "0.07 eV, 13% of their mean size (0.04 eV without RPBE)", "signs": "agree"}, "rates": {"about": "By transition-state theory, at kT/h over the highest in free energy of the top and the two sides, with no tunnelling, diffusion or count of equivalent paths. Where two fragments meet, a constant is per site, and is to be multiplied by both coverages. The adsorbate's atoms vibrate harmonically on a rigid slab, with imaginary modes and those under 50 cm⁻¹ raised to that, which understates the entropy of what is loosely bound. They leave out the layer's own vibrations and the entropy of its arrangements.", "°C": [200, 300, 400], "forward": {"rev-vdW-DF2_zero_point_change_to_the_top_eV": 0.0, "rev-vdW-DF2_prefactor_over_the_top_at_300_°C_per_s": "1.3e+12", "log10_rate_constant_per_s": {"rev-vdW-DF2": [11.8, 11.8, 11.9], "r²SCAN+rVV10": [11.6, 11.7, 11.8], "optB88-vdW": [12.0, 12.0, 12.0], "RPBE": [12.1, 12.1, 12.1], "range": [0.5, 0.4, 0.3], "range_without_RPBE": [0.4, 0.3, 0.2]}}, "backward": {"rev-vdW-DF2_zero_point_change_to_the_top_eV": 0.0, "rev-vdW-DF2_prefactor_over_the_top_at_300_°C_per_s": "1.1e+12", "log10_rate_constant_per_s": {"rev-vdW-DF2": [10.1, 10.5, 10.7], "r²SCAN+rVV10": [10.6, 10.9, 11.0], "optB88-vdW": [10.1, 10.5, 10.7], "RPBE": [10.3, 10.6, 10.8], "range": [0.5, 0.4, 0.3], "range_without_RPBE": [0.5, 0.4, 0.3]}}, "from_the_gas": {"about": "Of an ideal gas that is trapped at every collision, and then either leaves or takes this step, on 15 sites a nm².", "collisions_per_site_and_s_at_10_Pa": [5900.0, 5300.0, 4900.0], "log10_chance_per_collision": {"rev-vdW-DF2": [0.0, 0.0, 0.0], "r²SCAN+rVV10": [0.0, 0.0, 0.0], "optB88-vdW": [0.0, 0.0, 0.0], "RPBE": [0.0, 0.0, 0.0], "range": [0.0, 0.0, 0.0], "range_without_RPBE": [0.0, 0.0, 0.0]}}}, "in_rev-vdW-DF2": {"apart": {"CuI*": "Cu to 6 Al; I to 1 Al", "Cu*": "Cu to 8 Al", "I*": "I to 1 Al"}, "along_the_path": {"before": {"eV_against_the_top_on_the_structures_mesh": -0.03, "parting_Cu1–I2_Å": 2.81, "bonded": "Cu to 6 Al; I to 1 Al"}, "top": {"eV_against_the_top_on_the_structures_mesh": 0.0, "parting_Cu1–I2_Å": 3.37, "bonded": "Cu to 6 Al; I to 1 Al"}, "after": {"eV_against_the_top_on_the_structures_mesh": -0.04, "parting_Cu1–I2_Å": 4.22, "bonded": "Cu to 6 Al; I to 1 Al"}}, "at_the_top": {"bonds_to_the_slab_Å": {"Cu1–Al(l)": [2.42, 2.43, 2.46, 2.48, 2.58], "Cu1–Al(s)": [2.64], "I2–Al(l)": [2.58]}, "bader_charge_e": -2.16, "bader_charges_e": {"Cu1": -1.5, "I2": -0.66}, "work_function_eV": {"the_layer_alone": 4.32, "with_it": 4.59}, "wavenumbers_cm-1": "17i 22 106 122 164 178", "structure_Å": "Cu1 0.00 0.00 2.40; I2 -1.60 0.43 5.34; Al(s) -0.30 -0.50 -0.17; Al(l) 1.92 1.51 2.07; Al(l) -2.52 0.15 2.94; Al(l) -0.97 1.96 1.38; Al(l) 1.68 -1.54 1.44; Al(l) -1.27 -2.04 2.02"}}, "doubts": ["Some of these results are doubtful; see the notes after them."], "notes_on_the_results": {"doubts": ["CuI* moves distant atoms of the slab or the layer by up to 1.24 Å, so its energy may include a change of the face itself.", "On PET-MAD 7 of 40 starts of CuI* broke up, so it may split as it lands. Its state is only the lowest that stayed whole.", "Cu* moves distant atoms of the slab or the layer by up to 0.45 Å, so its energy may include a change of the face itself.", "In rev-vdW-DF2 2 of 4 starts of Cu* didn't stay as they were. The lowest of those moved an atom of the surface by 2.5 Å, 0.00 eV above the given state.", "Cu* on the clean face moves distant atoms of the slab by up to 0.63 Å, so its energy may include a change of the face itself.", "The top moves distant atoms of the slab or the layer by up to 1.28 Å, so its energy may include a change of the face itself.", "The clean face's top moves distant atoms of the slab by up to 0.51 Å, so its energy may include a change of the face itself."]}, "run_times": ["a search for a fragment's layers with the learned potential PET-MAD (116 atoms): 3,541 s on 16 vCPUs (AMD EPYC).", "anneals by molecular dynamics, and relaxations with a learned potential, and not DFT (111 atoms): 121 s on one shared H100.", "relaxations with a learned potential, and not DFT (111 atoms): 2 s on one shared H100.", "rev-vdW-DF2 relaxation of a slab in our DFT code, 8 runs (111 atoms): 81 to 645 s each on 16 vCPUs (AMD EPYC, Intel Xeon).", "rev-vdW-DF2 single point on a slab in our DFT code, with a search for lower electronic states, 4 runs (111 to 113 atoms): 62 to 284 s each on 16 vCPUs (AMD EPYC, Intel Xeon).", "a search for a fragment's poses with the learned potential PET-MAD (113 atoms): 411 s on 16 vCPUs (AMD EPYC).", "a search for a step's saddles with the learned potential PET-MAD (113 atoms): 775 s on 16 vCPUs (AMD EPYC).", "rev-vdW-DF2 search for a saddle and its ends in our DFT code, with the learned potential PET-MAD choosing the steps (113 atoms): 801 s on 32 vCPUs (AMD EPYC).", "r²SCAN+rVV10 single point on a slab in our DFT code, with a search for lower electronic states, 2 runs (111 to 113 atoms): 134 to 271 s each on 16 vCPUs (AMD EPYC, Intel Xeon).", "optB88-vdW single point on a slab in our DFT code, with a search for lower electronic states, 2 runs (111 to 113 atoms): 56 to 135 s each on 16 vCPUs (AMD EPYC, Intel Xeon).", "RPBE single point on a slab in our DFT code, with a search for lower electronic states, 2 runs (111 to 113 atoms): 63 to 64 s each on 16 vCPUs (Intel Xeon).", "rev-vdW-DF2 force constants of an adsorbate by finite differences in our DFT code (113 atoms): 357 s on 16 vCPUs (AMD EPYC)."]}